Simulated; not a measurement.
{"material": "amorphous Si₅₄Mg₂₇B₁₀Ca₉ oxynitride with 23% N", "nominal_atomic_percent": {"B": 4.12, "Ca": 3.71, "Mg": 11.13, "N": 13.52, "O": 45.26, "Si": 22.26}, "how_its_cells_were_made": "The learned potential PET-MAD-S 1.6 cooled 6 melts of about 102 atoms (starting temperature 3800 to 4300 K) at 100 to 120 K/ps, with its pressure corrected to DFT's, to 45% of their starting temperature, and then to 300 K in a few ps. VASP, in r²SCAN+rVV10 without spin, then relaxed each glass's atoms and volume at 0 K. Springs kept the hot anions from pairing. So fast a quench leaves more disorder than a real glass has, and the composition may really crystallise or unmix.", "caution": "Some of these results are doubtful; see the notes after them.", "cell": "Number 2 of 6. One cell's values scatter about the glass's.", "atoms_in_the_cell": {"B": 4, "Ca": 4, "Mg": 12, "N": 14, "O": 47, "Si": 23}, "structure": {"method": "A learned potential's quench, last relaxed in r²SCAN+rVV10 by our DFT code.", "cubic_cell_side_angstrom": 10.814, "positions_angstrom": {"B": [[9.57, 0.36, 6.76], [3.59, 2.01, 6.14], [10.77, 0.04, 10.48], [7.26, 5.63, 0.69]], "Ca": [[9.61, 6.41, 2.03], [5.86, 7.92, 0.13], [1.17, 10.57, 5.56], [0.15, 2.61, 4.6]], "Mg": [[0.68, 1.91, 1.69], [8.57, 10.0, 4.14], [7.62, 3.1, 10.51], [2.07, 7.46, 0.08], [6.8, 0.09, 0.18], [2.41, 2.81, 9.71], [0.9, 9.71, 2.29], [5.05, 2.59, 8.89], [6.63, 7.96, 3.1], [10.44, 1.99, 8.33], [8.32, 8.37, 6.38], [10.13, 5.04, 9.95]], "N": [[7.46, 2.42, 6.83], [1.6, 4.27, 3.17], [0.55, 0.33, 9.19], [2.79, 1.59, 5.17], [6.57, 10.57, 7.01], [9.34, 8.37, 8.2], [4.62, 9.53, 8.57], [8.92, 0.39, 8.08], [6.5, 7.89, 7.09], [7.15, 9.42, 9.52], [5.07, 5.62, 6.15], [0.0, 5.82, 8.19], [0.63, 5.94, 0.63], [9.43, 10.28, 10.58]], "O": [[0.62, 0.24, 0.83], [1.03, 8.23, 8.93], [8.37, 4.84, 0.37], [9.89, 2.66, 2.52], [6.6, 6.28, 3.97], [8.1, 1.71, 4.12], [3.74, 1.25, 9.66], [6.62, 3.78, 4.68], [4.43, 4.6, 3.75], [2.48, 8.83, 1.6], [9.24, 0.12, 2.52], [3.5, 2.39, 2.61], [9.4, 10.19, 5.86], [6.68, 1.33, 9.35], [0.15, 6.38, 4.02], [4.98, 8.33, 2.25], [2.62, 6.17, 4.96], [2.57, 9.67, 10.05], [1.24, 3.27, 0.47], [1.34, 0.88, 3.27], [3.39, 7.67, 6.93], [3.96, 4.04, 9.71], [9.06, 8.03, 4.51], [2.27, 9.97, 7.41], [9.07, 3.46, 8.81], [7.46, 6.81, 1.34], [0.28, 7.75, 6.31], [4.72, 10.18, 0.5], [2.63, 5.25, 7.39], [3.82, 6.72, 10.52], [4.31, 9.86, 5.79], [6.7, 9.57, 4.45], [10.48, 1.36, 6.43], [0.75, 4.49, 5.79], [10.07, 8.6, 1.81], [7.45, 9.47, 1.54], [3.77, 10.66, 3.03], [5.96, 5.25, 0.35], [6.57, 3.79, 9.0], [7.57, 5.3, 7.18], [1.1, 3.33, 8.27], [3.19, 4.74, 1.38], [5.75, 1.21, 4.98], [5.51, 6.15, 8.8], [7.61, 1.79, 1.26], [0.73, 9.01, 4.11], [4.24, 2.41, 7.12]], "Si": [[7.34, 1.0, 7.86], [3.47, 6.16, 6.36], [3.93, 9.45, 1.92], [4.68, 5.44, 10.05], [6.19, 6.27, 7.33], [3.32, 4.0, 2.81], [2.95, 1.16, 3.54], [3.72, 9.2, 7.16], [8.78, 9.67, 9.08], [7.71, 3.83, 7.89], [1.08, 4.76, 7.48], [10.71, 7.47, 7.94], [1.53, 4.7, 1.25], [9.02, 9.7, 1.32], [6.94, 2.31, 5.18], [1.33, 5.35, 4.48], [10.66, 7.85, 4.75], [3.95, 10.49, 9.86], [1.47, 9.82, 8.87], [8.61, 1.68, 2.52], [5.83, 10.45, 5.49], [5.72, 5.16, 4.61], [6.26, 9.21, 8.1]]}}, "density": {"method": "The volume that VASP's r²SCAN+rVV10 gave after the learned potential's quench.", "known_error": "It was 4% from the measured density (root mean square) in 45 oxide glasses and dense films.", "g_per_cm3": 2.74}, "thermal_conductivity": {"method": "Calculated by the harmonic theory of Allen and Feldman, in r²SCAN+rVV10 without spin, by our plane-wave PAW DFT code. That relaxed the cell's atoms again at its volume, to 0.003 eV/Å, and found its force constants by perturbation theory, at 500 eV and Γ. They were interpolated to 4×4×4 wavevectors, with the long-ranged forces of the Born charges. A mode's diffusivity sums its couplings to the others by the heat flux, and we gave that sum's delta function a Gaussian's standard deviation of 1.4 meV, which is four spacings of the lower half of the modes. The modes have Bose–Einstein statistics, and the structure is frozen at every temperature. Anharmonicity, the long free paths of sound waves, any electrons' heat and a film's interfaces are left out.", "known_error": "It usually reads low, and it failed its check on films. For about 55 bulk oxide glasses at room temperature, it gave a median 0.8 of the measured value, and 0.65 to 1.1 for eight in ten. About a quarter of those were measured as diffusivities, which we multiplied by our own heat capacities. For 19 oxide and nitride films the median was 0.8 too, but that range was 0.5 to 1.6, and it predicted the changes between one laboratory's films no better than assuming none. In–Zn and In–Ga–Zn oxides read 0.45 to 0.75, and no oxide of Hf or Zr could be checked. Other temperatures are nearly unchecked, and the cold values can be much lower still, as Si₃N₄'s was at 100 K.", "at_300_k_w_per_m_k": 1.04, "along_x_y_and_z_at_300_k_w_per_m_k": [0.952, 1.13, 1.04], "by_temperature_w_per_m_k": {"100 K": 0.488, "150 K": 0.71, "200 K": 0.861, "250 K": 0.965, "300 K": 1.04, "400 K": 1.14, "500 K": 1.19, "600 K": 1.23}}, "dielectric_response": {"method": "Perturbation theory in r²SCAN+rVV10 by our DFT code, on a shifted 2×2×2 mesh, with the ions' part from the harmonic modes at Γ. One soft mode can dominate that part in a cell.", "known_error": "These weren't themselves checked against measurements. In 356 oxide cells both constants were a median 2% above those of a method in VASP, whose static constant erred by about 25% against measured oxides. That one was 1.6 to 1.8 times too high for five of nine films with much La or Zr, and only 0.4 to 0.6 of the four highest measured constants, those of Nb₂O₅, SrTa₂O₆, LaLuO₃ and a bismuth borate.", "electronic_dielectric_constant": 2.83, "static_dielectric_constant": 7.44, "mean_born_charges_e": {"B": 1.86, "Ca": 2.34, "Mg": 2.07, "N": -2.12, "O": -1.78, "Si": 3.12}}, "notes_on_the_results": {"caution": ["In this cell, as last relaxed in r²SCAN+rVV10 by our DFT code, boron has only two neighbours within 2 Å at 1 of 4 sites. The learned potential's fast quench often leaves such atoms, which a real glass needn't have. In r²SCAN+rVV10, cells with them typically have a harmonic mode at 1,800 to 2,100 cm⁻¹, which cells without them lack."]}, "run_times": ["r²SCAN+rVV10 relaxation, perturbation theory with a field and Allen–Feldman sums in our DFT code (104 atoms): 514 s on 16 vCPUs (AMD EPYC)."]}